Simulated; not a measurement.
{"what": "Modifying a surface, as before an etch: added O, on bare Pt(111)", "coverage": "24 O atoms in the cell, which is 30.0 per nm², or 2 for each (1×1) cell of the unreconstructed face", "series": "The coverage changes, through 1, 3, 4, 6, 9, 12, 18 and 24 in the cell.", "method": "Plane-wave PAW DFT in our DFT code, with a smooth cutoff centred on 570 eV, a shifted 4×4 mesh, a dipole correction, and Gaussian smearing of 0.2 eV, extrapolated to zero. Slabs and gases were relaxed in r²SCAN+rVV10. RPBE and rev-vdW-DF2 are single points on the r²SCAN+rVV10 structures and lattice, and of those only rev-vdW-DF2 has dispersion. The cell keeps the untreated lattice, so a modified layer can be strained. Energies have no zero-point, thermal or spin–orbit terms, and none is a barrier. Each slab's energy had a search for lower electronic states, spin-polarised ones included. Each gas is the lowest of a few shapes, in each functional's own lowest spin, which needn't be the measured ground state.", "starting_surface": "Pt₆₀, over 80.1 Å². The slab was cut from the bulk crystal, with 5 atomic layers. The lowest 2 are held at the bulk's places.", "search": "Basin hopping with short anneals, on the learned potentials PET-MAD-XS and PET-MAD-S (1.6), which have no spin, tried 22,284 structures, with the added atoms on the surface, in its bonds and beneath it. From the lowest, 200 more were tried on another learned potential. The surface's own atoms could move, but none was added or lost. A structure didn't count if a molecule had come off, if two like added atoms had bonded, if one lay among the held atoms, or if it stood over 6 Å above the starting top. DFT calculated 17 of them and relaxed 3, with PET-MAD-S choosing the optimiser's steps. The lowest in this cell needn't be the real surface's form, nor one that it can reach.", "known_errors": "This kind's check against measurements passed for structures, and missed for energies and levels. In r²SCAN+rVV10, 25 bond lengths of adatoms on metals, Si and Ge were off by a mean 1.3% (0.03 Å), and the commonest site was right in all 30 layers, though for I on Ni(100) the lowest structure was a rebuilt one, and not the measured overlayer. It overbound H, O, Cl and I on metals by a mean 12% of the bond to the free atom (0.41 eV in 14 cases, against a mark of 8%), and by 28% in the four with a halogen. On those 14, rev-vdW-DF2 erred by 12% and RPBE by 5%. They take the lowest calculated coverage, which can be below the measured one. In r²SCAN+rVV10, eight changes of a work function, ionisation energy or electron affinity were off by a mean 38% (0.51 eV, against a mark of 25%), and 11 of 12 measured signs were right. The largest error was 87% (2.6 eV), for O on diamond, where the search found a rebuilt layer that the real surface needn't have. Against nine measured enthalpies of reactions among main-group gases, the bare electronic energies were off by a mean 2% (0.16 eV) in r²SCAN+rVV10, 8% in RPBE, 5% in rev-vdW-DF2 and 2% in HSE06. Against four of tungsten's fluorides, which also lack spin–orbit coupling, r²SCAN+rVV10 overbound by a mean 7% (0.9 eV). Removal energies haven't been checked against measurements, and aren't etch rates. They can jump by several eV between coverages, with how well the hole heals. Of about 1,600 whose remaining atoms another calculation also reached, a fifth were over 10% lower with the rest in its lowest known form. RPBE's removal energies can be far below the others'. In one test each on Si, TiN and HfO₂, relaxing the slabs in RPBE at its own volume raised them by 1, 5 and 19% (up to 0.65 eV), which closed under a fifth of that difference. A second search, twice as hard and from another seed, ended over 0.05 eV a cell above or below the first in 3 of 78 plain overlayers, and in 33 of 76 rebuilt layers. Those 33 differed by a median 3% of the mean reaction energy (0.04 eV), and four by over 10%. On the same structures and one k-point, VASP differed from our DFT code by a mean 0.7% in both 173 reaction energies (0.01 eV) and 100 removal energies (0.03 eV). Lower structures can still have been missed. A rebuilt layer's shift of levels depends on the structure that its search ended in, which all the methods share. In 76 such layers a second search moved it by a mean 22% (0.24 eV) in r²SCAN+rVV10, and by up to 2 eV, with a change of sign. It moved 78 plain overlayers' shifts by a mean 4%, and seven of those by 0.05 to 0.5 eV.", "doubts": ["Some of these results are doubtful; see the notes after them."], "lowest_structure_in_r²SCAN+rVV10": "Back bonds broken in the cell: 42. Added atoms that lie beneath a neighbour: 9. Atoms other than H, N, O, S and halogens that lie over 1.2 Å from the starting places that they best match: 9 Pt (up to 3.3 Å; 9 lifted by over 1.5 Å, and at most 2.9). With so many moved, another matching of the atoms could give far fewer broken and new bonds.", "reaction_energies_eV (negative is downhill)": [{"reaction": "1/2 O₂(g) → O(surface)", "mean_from_the_starting_surface": {"r²SCAN+rVV10": -0.89, "RPBE": -0.48, "rev-vdW-DF2": -0.86}, "methods_on_its_sign": "they agree", "mean_from_18_to_24_in_the_cell": {"r²SCAN+rVV10": -0.99, "RPBE": -0.57, "rev-vdW-DF2": -1.01}}, {"reaction": "O(g) → O(surface)", "mean_from_the_starting_surface": {"r²SCAN+rVV10": -3.72, "RPBE": -3.37, "rev-vdW-DF2": -3.94}, "methods_on_its_sign": "they agree"}, {"reaction": "H₂O(g) → O(surface) + H₂(g)", "mean_from_the_starting_surface": {"r²SCAN+rVV10": 1.6, "RPBE": 1.88, "rev-vdW-DF2": 1.57}, "methods_on_its_sign": "they agree"}], "taking_off_an_atom": {"about": "The energy to take one atom of the surface into the gas, alone or with ligands from within 5 Å. PET-MAD-S ranked up to 12 unlike atoms that have enough within that reach, mostly with only their own and the nearest others, and DFT relaxed what the easiest of those left behind. That had no further search, so each value is an upper bound on its reaction's energy in this cell. A lone atom was taken from a modified site. Bonds and moves are net changes, since a like atom can drop into the hole. Only these products were tried.", "from_this_surface": [{"leaves_as": "Pt(g)", "its_unpaired_electrons_in_r²SCAN+rVV10": 2, "energy_eV": {"r²SCAN+rVV10": 8.99, "RPBE": 6.67, "rev-vdW-DF2": 8.25}, "methods_on_the_sign": "they agree", "bonds_cut": {"Pt–O": 6}, "atoms_tried": 2, "largest_move_of_the_rest_Å": 0.32, "doubts": ["Some of these results are doubtful; see the notes after them."], "notes_on_the_results": {"doubts": ["In r²SCAN+rVV10 the program warned of: unconfirmed state.", "In RPBE the program warned of: unconfirmed state.", "In rev-vdW-DF2 the program warned of: unconfirmed state."]}}, {"leaves_as": "PtO₂(g)", "its_unpaired_electrons_in_r²SCAN+rVV10": 0, "energy_eV": {"r²SCAN+rVV10": 7.85, "RPBE": 4.6, "rev-vdW-DF2": 6.57}, "methods_on_the_sign": "they agree", "bonds_cut": {"Pt–O": 8}, "its_ligands": "It had 2 of its 2 ligands already.", "atoms_tried": 2, "largest_move_of_the_rest_Å": 0.36, "doubts": ["Some of these results are doubtful; see the notes after them."], "notes_on_the_results": {"doubts": ["In RPBE the program warned of: unconfirmed state."]}}], "from_the_starting_surface": [{"leaves_as": "Pt(g)", "its_unpaired_electrons_in_r²SCAN+rVV10": 2, "energy_eV": {"r²SCAN+rVV10": 7.4, "RPBE": 5.82, "rev-vdW-DF2": 7.03}, "methods_on_the_sign": "they agree", "bonds_cut": {"Pt–Pt": 9}, "atoms_tried": 1, "largest_move_of_the_rest_Å": 0.11, "doubts": ["Some of these results are doubtful; see the notes after them."], "notes_on_the_results": {"doubts": ["It's magnetic in r²SCAN+rVV10 (11.0 μB over all atoms) but hardly or not at all in RPBE, so that may be r²SCAN's known excess of magnetism."]}}]}, "the_modified_layer": {"about": "All in r²SCAN+rVV10, as means over each group. For the surface's own atoms, two numbers are the values before and after the modification. Bonds are judged by distance. A back bond joins two of the starting surface's atoms, other than H and terminal groups, and counts as broken once it's 25% longer or another atom has gone into it. ICOHP (more negative for a stronger covalent bond, and not a bond energy) and the bond order ICOBI come from our DFT code's own, still provisional projection, and compare only between bonds of the same elements. Bader's charges are left out where their basins are in doubt. Löwdin's depend on the projection, and show only trends.", "added_atoms": [{"atoms": "9 O, bonded to 3 Pt", "height_over_those_Å": 0.89, "Bader_charge_e": -0.79, "Löwdin_charge_e": -0.68, "O–Pt": {"length_Å": 2.052, "ICOHP_eV": -3.21, "ICOBI": 0.46}}, {"atoms": "6 O, bonded to 3 Pt, with at least one of those over 0.6 Å above it", "height_over_those_Å": -0.88, "Bader_charge_e": -0.77, "Löwdin_charge_e": -0.65, "O–Pt": {"length_Å": 2.043, "ICOHP_eV": -3.25, "ICOBI": 0.47}}, {"atoms": "6 O, bonded to 2 Pt", "height_over_those_Å": 0.91, "Bader_charge_e": -0.71, "Löwdin_charge_e": -0.62, "O–Pt": {"length_Å": 1.937, "range_Å": [1.91, 1.97], "ICOHP_eV": -4.43, "ICOBI": 0.6}}, {"atoms": "3 O, bonded to 4 Pt, with at least one of those over 0.6 Å above it", "height_over_those_Å": -0.16, "Bader_charge_e": -0.86, "Löwdin_charge_e": -0.72, "O–Pt": {"length_Å": 2.112, "range_Å": [2.07, 2.21], "ICOHP_eV": -2.53, "ICOBI": 0.34}}], "lowest_and_highest_added_atom_over_the_starting_top_Å": [-0.25, 3.75], "mean_distance_to_the_nearest_like_added_atom_Å": {"O": 2.59}, "the_surface's_atoms": [{"atoms": "6 Pt, bonded to 1 O of the added atoms", "rise_Å": 0.15, "Bader_charge_e": [0.04, 0.33], "change_of_Löwdin_charge_e": 0.26, "size_of_the_Hirshfeld_moment_μB": [0.26, 0.04], "back_bonds_an_atom": {"before": 12.0, "kept": 9.5, "broken": 2.5}, "kept_back_bonds": {"to": "Pt", "length_Å": [2.772, 2.819], "ICOHP_eV": [-1.03, -0.95], "ICOBI": [0.15, 0.152]}}, {"atoms": "3 Pt, bonded to 3 O of the added atoms", "rise_Å": -0.17, "Bader_charge_e": [-0.05, 0.87], "change_of_Löwdin_charge_e": 0.74, "size_of_the_Hirshfeld_moment_μB": [0.18, 0.27], "back_bonds_an_atom": {"before": 9.0, "kept": 4.0, "broken": 5.0}, "kept_back_bonds": {"to": "Pt", "length_Å": [2.791, 2.884], "ICOHP_eV": [-0.98, -0.94], "ICOBI": [0.16, 0.186]}}, {"atoms": "9 lifted Pt, bonded to 6 O of the added atoms", "rise_Å": 2.86, "Bader_charge_e": [-0.05, 1.56], "change_of_Löwdin_charge_e": 1.35, "size_of_the_Hirshfeld_moment_μB": [0.18, 0], "back_bonds_an_atom": {"before": 9.0, "kept": 4.3, "broken": 4.7}, "kept_back_bonds": {"to": "Pt", "length_Å": [2.776, 3.212], "ICOHP_eV": [-1.17, -0.03], "ICOBI": [0.203, 0.024]}}], "broken_back_bonds_in_the_cell": 42, "the_cell's_net_and_summed_absolute_moments_μB": {"before": [14.55, 14.5], "after": [0.38, 3.0]}}, "levels_eV": {"work_function_before_and_after": {"r²SCAN+rVV10": [5.79, 5.82], "RPBE": [5.5, 5.53], "rev-vdW-DF2": [5.93, 5.97]}, "its_change": {"r²SCAN+rVV10": 0.03, "RPBE": 0.03, "rev-vdW-DF2": 0.05}}, "other_structures": {"others_that_r²SCAN+rVV10_relaxed_to_within_0.01_to_0.2_eV_a_cell": 1}, "structure": {"about": "Relaxed in r²SCAN+rVV10, in Cartesian Å, and without its 36 deepest atoms.", "cell": [[9.615, 0.0, 0.0], [-4.807, 8.327, 0.0], [0.0, 0.0, 29.0]], "added": ["O 6.23 3.57 14.80", "O 1.43 6.35 14.80", "O 1.43 0.80 14.80", "O 7.85 0.78 14.80", "O 3.04 3.55 14.80", "O -1.77 6.33 14.80", "O 4.66 0.80 14.79", "O -0.14 3.58 14.79", "O 4.66 6.35 14.79", "O 4.63 4.51 13.03", "O -0.18 7.28 13.03", "O -0.18 1.73 13.03", "O -1.76 4.47 13.03", "O 3.05 1.69 13.03", "O 3.05 7.24 13.03", "O 6.27 1.73 12.99", "O -3.35 7.28 12.99", "O 1.46 4.50 12.99", "O 1.07 0.94 10.80", "O 1.07 6.49 10.80", "O 5.88 3.71 10.80", "O -1.83 5.96 10.80", "O 2.98 3.18 10.80", "O 7.79 0.41 10.80"], "others": ["Pt 3.06 5.42 13.94", "Pt 7.86 2.65 13.94", "Pt -1.75 8.20 13.94", "Pt 4.64 2.65 13.90", "Pt 4.64 8.20 13.90", "Pt -0.17 5.43 13.90", "Pt 1.45 8.18 13.90", "Pt 6.25 5.40 13.90", "Pt 1.44 2.63 13.90", "Pt -2.79 7.60 10.88", "Pt 2.01 4.83 10.88", "Pt 6.82 2.05 10.88", "Pt -1.59 5.49 8.91", "Pt 3.21 2.72 8.91", "Pt 3.21 8.27 8.91", "Pt 0.80 1.34 8.90", "Pt 0.80 6.89 8.90", "Pt 5.61 4.11 8.90", "Pt 8.03 2.71 8.73", "Pt -1.58 8.26 8.73", "Pt 3.22 5.49 8.73", "Pt 5.57 6.84 8.73", "Pt 0.77 4.06 8.73", "Pt 5.57 1.29 8.73"]}, "notes_on_the_results": {"doubts": ["It's magnetic in r²SCAN+rVV10 (3.0 μB over all atoms) but hardly or not at all in RPBE, so that may be r²SCAN's known excess of magnetism.", "Of the starting surface: It's magnetic in r²SCAN+rVV10 (14.5 μB over all atoms) but hardly or not at all in RPBE, so that may be r²SCAN's known excess of magnetism."]}, "run_times": ["r²SCAN+rVV10 relaxation of the starting surface in our DFT code, with other functionals' single points (60 atoms): 2,117 s on 16 vCPUs (AMD EPYC).", "r²SCAN+rVV10 relaxations of a gas in our DFT code, with other functionals' single points, 6 runs (1 to 3 atoms): 29 to 1,999 s each on 8 vCPUs (AMD EPYC).", "relaxations with the treatment undone, on the learned potential PET-MAD-S (1.6): 34 s on 32 vCPUs (AMD EPYC).", "r²SCAN+rVV10 relaxations of the surfaces that products leave behind, in our DFT code, with other functionals' single points, 2 runs (59 to 81 atoms): 1,170 to 9,308 s each on 32 vCPUs (AMD EPYC).", "basin hopping on the learned potentials PET-MAD-XS and PET-MAD-S (1.6), 2 runs (84 atoms): 1,529 to 2,121 s each on 16 vCPUs (Intel Xeon).", "random changes to structures, with no calculation: 6 s on 4 vCPUs (AMD EPYC).", "relaxations with a learned potential, and not DFT (84 atoms): 8 s on one shared H100.", "r²SCAN+rVV10 relaxations of a coverage's candidates in our DFT code, with other functionals' single points (84 atoms): 10,299 s on 32 vCPUs (AMD EPYC)."]}